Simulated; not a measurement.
{"material": "amorphous Si₂₉Ag₈S₆₃", "nominal_atomic_percent": {"Ag": 8.0, "S": 63.0, "Si": 29.0}, "how_its_cells_were_made": "The learned potential PET-MAD-S 1.6 cooled 6 melts of about 100 atoms (starting temperature 1700 to 2000 K) at 19 to 22 K/ps, under 1 GPa and with its pressure corrected to DFT's, to 45% of their starting temperature, and then to 300 K in a few ps. VASP, in r²SCAN+rVV10 without spin, then relaxed each glass's atoms and volume at 0 K. The melts were cooled under a load, which was chosen to bring six trial glasses near their measured densities. So fast a quench leaves more disorder than a real glass has, and the composition may really crystallise or unmix.", "cell": "Number 1 of 6. One cell's values scatter about the glass's.", "atoms_in_the_cell": {"Ag": 8, "S": 63, "Si": 29}, "structure": {"method": "A learned potential's quench, last relaxed in r²SCAN+rVV10 by our DFT code.", "cubic_cell_side_angstrom": 13.303, "positions_angstrom": {"Ag": [[0.54, 6.56, 2.69], [0.47, 11.81, 5.87], [2.52, 12.05, 12.24], [2.17, 9.87, 9.27], [1.34, 1.21, 5.76], [3.58, 2.45, 7.27], [12.77, 11.04, 10.4], [0.25, 8.8, 5.59]], "S": [[1.86, 6.81, 8.32], [13.24, 0.57, 7.69], [9.6, 6.45, 2.29], [8.84, 1.04, 9.13], [0.22, 6.84, 13.2], [3.41, 0.37, 0.94], [9.17, 13.22, 1.91], [10.0, 8.43, 5.4], [0.59, 4.09, 6.79], [4.28, 9.14, 10.83], [6.67, 3.87, 8.65], [10.08, 7.05, 12.19], [7.68, 9.53, 12.16], [10.98, 11.78, 4.4], [0.62, 13.12, 11.02], [2.03, 3.36, 12.79], [0.41, 8.76, 10.51], [3.78, 0.81, 5.44], [12.04, 4.2, 0.46], [8.8, 4.74, 5.15], [5.8, 13.0, 8.14], [3.9, 4.81, 6.65], [8.53, 3.92, 12.93], [6.77, 7.56, 4.14], [3.64, 3.18, 3.13], [10.24, 2.85, 2.69], [7.36, 10.75, 5.31], [0.42, 2.78, 3.56], [5.8, 10.86, 1.11], [0.24, 4.56, 10.42], [7.98, 1.44, 5.89], [4.01, 5.2, 2.79], [1.44, 11.88, 3.45], [8.58, 6.36, 7.79], [12.65, 0.72, 1.28], [4.08, 10.7, 5.69], [6.09, 0.75, 2.69], [1.09, 10.27, 0.23], [3.25, 9.25, 2.82], [7.21, 13.16, 11.96], [6.46, 6.59, 0.73], [2.75, 12.05, 8.37], [12.35, 10.16, 7.23], [10.16, 11.36, 10.4], [10.51, 0.95, 12.01], [5.27, 7.3, 8.32], [10.01, 4.25, 10.05], [12.85, 8.94, 3.01], [2.83, 1.9, 9.56], [8.78, 9.66, 2.35], [11.96, 5.59, 4.33], [11.27, 2.3, 5.93], [2.65, 5.95, 1.52], [1.87, 7.07, 4.92], [11.23, 11.11, 0.7], [7.1, 4.15, 2.76], [7.68, 9.79, 8.56], [10.22, 8.04, 10.37], [3.51, 8.05, 12.41], [5.32, 3.06, 13.24], [7.03, 6.4, 10.94], [4.65, 11.19, 11.16], [3.88, 4.88, 10.41]], "Si": [[10.64, 10.38, 6.04], [9.34, 3.07, 6.36], [4.66, 2.0, 1.68], [10.8, 13.19, 0.55], [8.85, 5.41, 11.47], [8.61, 11.1, 7.05], [10.05, 11.35, 2.49], [6.74, 4.46, 0.68], [8.76, 4.27, 8.32], [6.83, 5.99, 8.88], [3.49, 11.19, 3.68], [9.08, 13.14, 10.9], [2.14, 3.62, 10.68], [1.24, 9.91, 2.41], [8.82, 9.69, 10.36], [10.14, 4.81, 3.51], [1.37, 0.3, 9.14], [4.79, 12.48, 2.1], [0.44, 4.77, 12.56], [6.43, 11.23, 12.41], [8.29, 9.08, 4.33], [1.36, 8.46, 12.34], [12.64, 3.75, 5.13], [3.72, 5.86, 8.52], [4.16, 12.56, 6.77], [7.48, 6.27, 2.57], [1.94, 5.76, 6.44], [7.84, 0.02, 7.51], [12.23, 2.68, 1.96]]}}, "density": {"method": "The volume that VASP's r²SCAN+rVV10 gave after the learned potential's quench.", "known_error": "It was about 4% under the measured density in 32 chalcogenide glasses and films.", "g_per_cm3": 2.61}, "thermal_conductivity": {"method": "Calculated by the harmonic theory of Allen and Feldman, in r²SCAN+rVV10 without spin, by our plane-wave PAW DFT code. That relaxed the cell's atoms again at its volume, to 0.003 eV/Å, and found its force constants by perturbation theory, at 420 eV and Γ. They were interpolated to 4×4×4 wavevectors, with the long-ranged forces of the Born charges. A mode's diffusivity sums its couplings to the others by the heat flux, and we gave that sum's delta function a Gaussian's standard deviation of 0.75 meV, which is four spacings of the lower half of the modes. The modes have Bose–Einstein statistics, and the structure is frozen at every temperature. Anharmonicity, the long free paths of sound waves, any electrons' heat and a film's interfaces are left out.", "known_error": "It usually reads low, and it failed its check on changes. For about 35 chalcogenide glasses and films at room temperature, it gave a median of about 0.75 of the measured value, and 0.6 to 1.15 for eight in ten. Most bulk selenides read about 0.7, as did Ge₂Sb₂Te₅, the best-measured film, while one laboratory's films and two Te-rich glasses mostly read high. It followed the changes among bulk Ge–Ga–Se glasses, but among like tellurides it did worse than assuming none. Other temperatures are unchecked, and many such glasses soften or crystallise below 600 K.", "cautions": ["Some of these results are doubtful; see the notes after them."], "at_300_k_w_per_m_k": 0.312, "along_x_y_and_z_at_300_k_w_per_m_k": [0.282, 0.308, 0.345], "by_temperature_w_per_m_k": {"100 K": 0.223, "150 K": 0.263, "200 K": 0.287, "250 K": 0.302, "300 K": 0.312, "400 K": 0.324, "500 K": 0.33, "600 K": 0.333}, "notes_on_the_results": {"cautions": ["In this cell, some interpolated modes away from Γ are imaginary, and are left out."]}}, "dielectric_response": {"method": "Perturbation theory in r²SCAN+rVV10 by our DFT code, on one shifted k-point, with the ions' part from the harmonic modes at Γ. One soft mode can dominate that part in a cell.", "known_error": "These weren't checked against measurements, and defect levels in a quenched cell's gap can inflate them. In 99 chalcogenide cells the electronic constant was a median 6% above that of a method in VASP, and the static one 9%.", "electronic_dielectric_constant": 5.0, "static_dielectric_constant": 8.42, "mean_born_charges_e": {"Ag": 0.92, "S": -1.3, "Si": 2.58}}, "run_times": ["r²SCAN+rVV10 relaxation, perturbation theory with a field and Allen–Feldman sums in our DFT code (100 atoms): 583 s on 16 vCPUs (AMD EPYC)."]}